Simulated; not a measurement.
{"material": "amorphous Al₂O₃ on In₂AsP", "family": "amorphous insulators on silicon, germanium and other cubic channels", "design": {"channel": "In2AsP", "host": "Al", "guest": null, "share": 0.4, "nitrogen": 0}, "what": "band alignment of amorphous Al₂O₃ and In₂AsP(001), as the mean of 10 stacks", "method": "A stack is periodic, with two abrupt interfaces on In₂AsP(001), and has no native oxide, interlayer or hydrogen. No fixed charge is added. Both of the channel's faces end in In. The insulator has just enough extra anions to take the electrons of the faces' cut bonds. The channel is an unstrained, ordered cell of eight atoms, and not a random alloy. The insulator was melted and quenched between the faces by the learned potential PET-MAD, with every mass set to 25 u, under restraints that keep the channel whole, its back bonds free of anions, the anions apart and the film unpolarised. Then r²SCAN relaxed it for up to about eight steps at one k-point, with the channel's inner planes held, and lined up the two sides by the potentials at their atoms. The insulator's edges are medians over 6 cells of the glass alone, which PET-MAD quenched and r²SCAN relaxed. They are from PBE0 with 1/ε∞ of exact exchange, in one snapshot of PET-MAD's zero-point and 300 K vibrations. The channel's edges are HSE06's at r²SCAN's lattice, with the valence edge raised as spin–orbit coupling raises r²SCAN's. The code is our DFT code, but for the channel's lattice and spin–orbit shift and the glass's ε∞, which are VASP's. VASP is version 6.6.1, in our patched build r9 for the channel, and our patched build r10 for the permittivity. Stacks and cells of the glass are tested by their structures, with limits of our own, and those that fail are left out of the means. A stack fails if no chain of bonds leads through its insulator, if it holds a molecule of N₂, or if it partly crystallised. A cell of the glass fails for either of the last two reasons, and also counts as partly crystallised if neighbouring cations' bond-order vectors q₆ overlap by over 0.5 on average. One with a bond between two anions is also run in r²SCAN on 2×2×2 k-points, and fails unless it has a gap of at least 0.5 eV there. Any that fail several tests are counted under only one. The method's own check against measurements was made without these tests. PET-MAD gives forces in two ways, as the gradient of its energy and by a quicker direct prediction, which needn't agree with it. The glass alone was quenched with the gradient. The stacks, and the glasses in the method's own check against measurements, were quenched with the direct forces. On average, the middles of the stacks' films are 91% as dense as the glass. The optical permittivity is from r²SCAN in VASP.", "check_against_measurements": {"summary": "This method failed its check, against internal photoemission from one group on 12 channels and photoemission from seven groups on silicon. Between channels, a change in the insulator's conduction edge over the channel's valence edge was 0.68 eV off (root mean square), where 0.5 was allowed and predicting no change gives 0.70. A change of insulator was 0.69 eV off for electrons, against 0.64, and 0.87 for holes, against 0.92. Without silica, both were about twice as far off as predicting no change. Against internal photoemission, the conduction edges of insulators other than silica lay 0.5 eV too low on silicon, on average, and 0.5 eV too high on germanium. Barriers for holes were 0.7 eV too high on average, and Al₂O₃'s and HfO₂'s on silicon 0.9 to 2.3 eV too high. Nine of the alloy channels weren't compared, SiGe among them. The channel's gap, which the barrier for electrons subtracts, is unchecked, as are the density, the permittivity and the bonds.", "properties": {}}, "caveats": ["The potential feels no long-range field, and it sets where the ions near the interface end up, and so the interface's dipole. Melting eight pairs again in r²SCAN moved their mean barriers by up to 0.7 eV, and the standard errors leave that out.", "A stack has a gap if r²SCAN gives it over 0.3 eV at its one k-point. The others are averaged in, and the mean is unsound if they are the majority.", "By our own rule, a cell is partly crystallised if its cations' strongest Bragg peak is over half a perfect crystal's. Glassy ones have 0.15 to 0.4 of it, and some lie between.", "The hybrid's gaps of these glasses can miss those of real films by about 2 eV either way. Silica's is 9.9 eV against a measured 8.9 (Afanas'ev and Stesmans, 2000)."], "percent_of_stacks_with_a_gap": 100.0, "channel_gap_ev": 0.743, "values": {"electron_barrier_ev": 3.16, "hole_barrier_ev": 3.114, "insulator_gap_ev": 7.017, "density_g_cm3": 3.015, "optical_permittivity": 2.713}, "standard_errors_of_sampling": {"electron_barrier_ev": 0.138, "hole_barrier_ev": 0.159, "insulator_gap_ev": 0.082, "density_g_cm3": 0.067, "optical_permittivity": 0.039}, "standard_deviation_between_stacks_ev": 0.436, "with_the_glass_edges_from": {"r2scan": {"electron_barrier_ev": 2.366, "hole_barrier_ev": 1.215}, "hse06": {"electron_barrier_ev": 2.576, "hole_barrier_ev": 2.071}, "dielectric_dependent_pbe0_at_rest": {"electron_barrier_ev": 3.307, "hole_barrier_ev": 3.305}}, "tests_of_the_structures": {"stacks": {"calculated": 10, "passed": 10}, "cells_of_the_glass": {"calculated": 6, "passed": 6}}, "definitions": "The barrier for holes is the channel's valence edge less the insulator's, and that for electrons is the insulator's conduction edge less the channel's. By our own rule, the glass's valence edge passes over one filled level for every 20 anions, which in oxides usually puts it 0.2 to 0.7 eV under the highest, and with nitrogen can put it further. Its conduction edge passes over up to as many empty levels that are spread over fewer than ten atoms.", "run_times": ["r²SCAN and HSE06 on the channel's crystal in our DFT code (8 atoms): 118 s on 16 vCPUs (AMD EPYC).", "melt and quench of the insulator on the channel with PET-MAD, 10 runs (275 atoms): 788 to 2,687 s each on 16 vCPUs (AMD EPYC, Intel Xeon).", "r²SCAN relaxation of the stack in our DFT code, 10 runs (275 atoms): 160 to 617 s each on 16 vCPUs (AMD EPYC, Intel Xeon).", "melt, quench and vibrations of the glass with PET-MAD, on its energy's gradient, 6 runs (125 atoms): 4,815 to 4,886 s each on 4 vCPUs (AMD EPYC).", "r²SCAN relaxation of the glass in our DFT code, 6 runs (125 atoms): 53 to 286 s each on 16 vCPUs (AMD EPYC).", "levels of the glass in our DFT code, once with HSE06 and twice with dielectric-dependent PBE0, 6 runs (125 atoms): 140 to 307 s each on 16 vCPUs (AMD EPYC, Intel Xeon)."]}